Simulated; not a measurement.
{"formula": "Nb5VMn4", "space_group": "P4/mmm", "property": "magnetic moments under pressure", "method": {"name": "r²SCAN, from cells of slightly less and more volume with the shape and atoms relaxed, at 0 K", "program": "dft", "known_error": "In our tests of r²SCAN on three strongly magnetic metals, the net moment's fall with pressure was within 12% of the measured one in two of them, but three times too small in YFe₂, and in 29 crystals whose d ln m/d ln V was 1 or more, another meta-GGA found no magnetic order in half, and typically differed by a factor of two in the rest."}, "notes": ["The remaining notes are on the crystal's structure and ground state.", "r²SCAN can give a metal moments that are too large, or that the real one lacks, and can choose the wrong order."], "structure": {"cell": {"a": 3.063, "c": 15.492}, "sites": [["Nb", "1a", 0, 0, 0], ["Nb", "2g", 0, 0, 0.1966], ["Nb", "2g", 0, 0, 0.3931], ["V", "1d", 0.5, 0.5, 0.5], ["Mn", "2h", 0.5, 0.5, 0.0983], ["Mn", "2h", 0.5, 0.5, 0.2948]], "relaxed_in": "r²SCAN", "starting_structure": "a calculated one from the Alexandria database"}, "values": {"log_moment_slope_with_log_volume": 7.73, "hydrostatic_bulk_modulus_GPa": 212}, "ground_state": {"method": "r²SCAN", "program": "dft", "energy_above_hull_meV_per_atom": 88, "magnetic_order": "antiferromagnetic"}, "notes_on_the_results": {"notes": ["With 2% less and more volume (steps of 0.02 in ln V), and the shape and atoms relaxed, in the same magnetic order, the pressure changes by +4.42 and −4.08 GPa, which is a bulk modulus of 212 GPa. Each 1% of volume changes a by 0.32% and c by 0.35%.", "The integral of the spin density's size, which is 0.13 μB per atom, changes by −16.19% when squeezed and by +14.75% when stretched, so d ln m/d ln V is 7.73."]}, "run_times": {"this_property": ["r²SCAN relaxation in a fixed cell, 5 runs (20 atoms, 288 k-points, spin-polarised): from 40 s (1 step) to 1.7 min (3 steps) on 16 vCPUs, summing to 5.7 min."]}}